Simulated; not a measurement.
{"material": "amorphous Si₀.₆Nb₀.₄O₂.₂ on GaN", "family": "amorphous insulators on GaN and silicon carbide", "design": {"channel": "GaN", "host": "Si", "guest": "Nb", "share": 0.4, "nitrogen": 0}, "what": "one cell of amorphous Si₀.₆Nb₀.₄O₂.₂", "formula": "Nb14O77Si21", "method": "Quenched from the melt with the learned potential PET-MAD, which also gave the vibrations, and relaxed with its cell in r²SCAN (our DFT code). The gap with vibrations is from one snapshot, so its difference from the gap at rest is noisy. A gap is at Γ. It passes over one filled level for every 20 anions, and up to as many empty ones that are spread over fewer than ten atoms. The optical permittivity is from r²SCAN in VASP.", "check_against_measurements": {"summary": "Barriers for holes were compared with 18 photoemission values from three groups, mostly of simple oxides on GaN. A change of insulator within one group's values was 0.63 eV off, against 1.03 eV for predicting no change, but among the metal oxides alone it was hardly better than predicting no change. Barriers for electrons failed the same check (1.6 eV off, no better than no change), and oxynitrides, the interface's own dipole and the other properties are unchecked.", "properties": {"barrier for holes": {"bar": "missed, with an error in a change of 0.63 eV, where 0.5 was allowed and predicting no change gives 1.03", "least_change_taken_as_resolved": "0.65 eV"}}, "failed": {"barrier for electrons": "an error in a change of 1.63 eV, against a bar of 0.50 and 1.60 for predicting no change"}}, "known_limit": "Against 12 measured cases on GaN and SiC, ten of this method's conduction edges were within about 0.8 eV, as often high as low. MgO's was about 3 eV too low, and that of an oxide of Al and Ti 1.5 eV too high. So a change in the barrier for electrons between insulators was no better than predicting none.", "caveats": ["By our own rule, a cell is partly crystallised if its cations' strongest Bragg peak is over half a perfect crystal's. Glassy ones have 0.15 to 0.4 of it, and some lie between.", "The hybrid's gaps of these glasses can miss those of real films by about 2 eV either way. Silica's is 9.9 eV against a measured 8.9 (Afanas'ev and Stesmans, 2000), and MgO's barriers on GaN are 2.3 eV for holes and 0.1 for electrons, against a measured 1.2 and 2.8 (Supardan and colleagues, 2019)."], "quench_ps": 13.8, "partly_crystallised": false, "density_g_cm3": 2.66, "optical_permittivity_zz": 2.748, "gap_ev": {"r2scan": 4.081, "hse06": 5.186, "dielectric_dependent_pbe0": 7.061, "dielectric_dependent_pbe0_with_vibrations": 6.587}, "cations": {"Nb": {"anions_around": 5.0, "median_bond_angstrom": 1.931}, "Si": {"anions_around": 4.0, "median_bond_angstrom": 1.62}}, "largest_force_left_ev_angstrom": 0.02, "structure_from_learned_potential": {"lattice_angstrom": [[12.48, 0.0, 0.0], [0.0, 12.48, 0.0], [0.0, 0.0, 12.48]], "sites_fractional": [["O", 0.3941, 0.9496, 0.3834], ["O", 0.9284, 0.7874, 0.5413], ["O", 0.8832, 0.2816, 0.2193], ["O", 0.4878, 0.3701, 0.6434], ["Si", 0.5295, 0.1753, 0.9418], ["Si", 0.7034, 0.8529, 0.4352], ["Nb", 0.0225, 0.8483, 0.6636], ["Si", 0.7843, 0.195, 0.2224], ["O", 0.8285, 0.5723, 0.0882], ["O", 0.1035, 0.8711, 0.0117], ["O", 0.1311, 0.2274, 0.5735], ["Si", 0.4673, 0.2754, 0.559], ["O", 0.5474, 0.0874, 0.3576], ["O", 0.7561, 0.5648, 0.8919], ["O", 0.6918, 0.6188, 0.6965], ["Si", 0.0089, 0.2167, 0.6204], ["Nb", 0.5853, 0.6632, 0.5969], ["O", 0.0815, 0.7096, 0.6681], ["O", 0.3089, 0.9821, 0.0161], ["Nb", 0.2893, 0.2345, 0.2078], ["O", 0.3898, 0.4505, 0.8206], ["Nb", 0.7837, 0.1021, 0.9581], ["O", 0.8062, 0.4393, 0.7357], ["Si", 0.4136, 0.3328, 0.07], ["O", 0.8986, 0.1868, 0.9227], ["O", 0.9687, 0.978, 0.4031], ["Si", 0.3832, 0.7459, 0.9206], ["O", 0.7649, 0.1557, 0.1014], ["O", 0.424, 0.9869, 0.7167], ["O", 0.8322, 0.0974, 0.296], ["O", 0.4536, 0.1627, 0.8364], ["O", 0.9037, 0.7499, 0.9996], ["O", 0.0168, 0.1639, 0.7391], ["Si", 0.6203, 0.1913, 0.3886], ["O", 0.1105, 0.5288, 0.7688], ["O", 0.5014, 0.0951, 0.0378], ["O", 0.0961, 0.3325, 0.8392], ["O", 0.6831, 0.7581, 0.5185], ["O", 0.7923, 0.4429, 0.5286], ["Si", 0.5096, 0.9677, 0.3235], ["Si", 0.1027, 0.4568, 0.8756], ["Si", 0.486, 0.4637, 0.7325], ["O", 0.0538, 0.2625, 0.0379], ["O", 0.834, 0.967, 0.018], ["O", 0.4279, 0.7947, 0.0322], ["O", 0.3898, 0.4533, 0.0371], ["O", 0.597, 0.5675, 0.4791], ["O", 0.7969, 0.8165, 0.3515], ["Si", 0.3352, 0.5, 0.9281], ["O", 0.88, 0.5987, 0.4144], ["Si", 0.4162, 0.1165, 0.7209], ["Si", 0.7126, 0.5184, 0.7783], ["O", 0.5026, 0.7872, 0.6302], ["O", 0.8836, 0.8841, 0.7168], ["O", 0.7322, 0.7994, 0.0983], ["O", 0.1595, 0.2881, 0.2497], ["O", 0.9516, 0.3317, 0.625], ["Si", 0.2894, 0.0236, 0.3821], ["Nb", 0.0224, 0.3233, 0.1702], ["O", 0.6613, 0.9002, 0.7165], ["O", 0.1797, 0.9625, 0.3578], ["Si", 0.7743, 0.9099, 0.7801], ["O", 0.7074, 0.6327, 0.2848], ["Nb", 0.8895, 0.6045, 0.9488], ["O", 0.5222, 0.9365, 0.9049], ["O", 0.7585, 0.9568, 0.4944], ["O", 0.9359, 0.14, 0.5442], ["Si", 0.0205, 0.6049, 0.7149], ["O", 0.099, 0.921, 0.554], ["O", 0.4131, 0.3233, 0.2042], ["O", 0.1375, 0.0862, 0.9141], ["Si", 0.0793, 0.9133, 0.4231], ["Nb", 0.5184, 0.8754, 0.7601], ["O", 0.3068, 0.2481, 0.0591], ["O", 0.2871, 0.8209, 0.8752], ["Nb", 0.182, 0.9279, 0.9168], ["O", 0.5416, 0.2753, 0.4522], ["O", 0.4898, 0.9495, 0.1959], ["O", 0.3387, 0.2798, 0.5285], ["Si", 0.8759, 0.4369, 0.6246], ["Nb", 0.8461, 0.0682, 0.4443], ["O", 0.0277, 0.459, 0.1643], ["Nb", 0.7971, 0.686, 0.183], ["Nb", 0.9231, 0.7382, 0.4012], ["Nb", 0.4478, 0.9486, 0.0458], ["O", 0.2716, 0.0905, 0.4899], ["O", 0.2117, 0.4663, 0.9421], ["O", 0.9988, 0.4969, 0.9446], ["O", 0.4789, 0.7462, 0.8324], ["Nb", 0.7327, 0.5261, 0.4091], ["O", 0.3421, 0.6263, 0.9346], ["O", 0.6706, 0.2295, 0.2743], ["Si", 0.8078, 0.841, 0.0006], ["O", 0.5093, 0.2929, 0.9963], ["O", 0.9563, 0.5398, 0.6244], ["O", 0.9281, 0.7158, 0.2359], ["O", 0.7843, 0.0309, 0.8218], ["Nb", 0.0473, 0.1976, 0.8866], ["O", 0.6545, 0.1688, 0.9116], ["O", 0.293, 0.1524, 0.6923], ["O", 0.3081, 0.1063, 0.2785], ["O", 0.7233, 0.1636, 0.4633], ["O", 0.72, 0.423, 0.3215], ["O", 0.5996, 0.4583, 0.7973], ["O", 0.0681, 0.7904, 0.3835], ["Si", 0.2545, 0.189, 0.5722], ["O", 0.0982, 0.9049, 0.782], ["O", 0.4784, 0.5749, 0.6685], ["O", 0.9399, 0.6482, 0.8071], ["O", 0.5961, 0.8841, 0.3704], ["O", 0.7562, 0.8297, 0.8818], ["O", 0.4895, 0.164, 0.6241]]}, "structure_after_r2scan": {"lattice_angstrom": [[12.351, 0.213, 0.323], [0.213, 12.897, -0.481], [0.323, -0.481, 12.267]], "sites_fractional": [["O", 0.4071, 0.9441, 0.3591], ["O", 0.9363, 0.7768, 0.5394], ["O", 0.8996, 0.2543, 0.2541], ["O", 0.4854, 0.3646, 0.6755], ["Si", 0.5066, 0.1844, 0.9591], ["Si", 0.7074, 0.8482, 0.4348], ["Nb", 0.0225, 0.839, 0.6679], ["Si", 0.7944, 0.1838, 0.2422], ["O", 0.8324, 0.596, 0.0754], ["O", 0.0664, 0.9348, 0.0295], ["O", 0.1365, 0.2078, 0.5686], ["Si", 0.4666, 0.2699, 0.5877], ["O", 0.558, 0.084, 0.3666], ["O", 0.7621, 0.5884, 0.8765], ["O", 0.7016, 0.6197, 0.6775], ["Si", 0.0091, 0.2175, 0.607], ["Nb", 0.5925, 0.6503, 0.5827], ["O", 0.0972, 0.7066, 0.6545], ["O", 0.2863, 0.0231, 0.0332], ["Nb", 0.2819, 0.1631, 0.1297], ["O", 0.4069, 0.4902, 0.8443], ["Nb", 0.7751, 0.1013, 0.9661], ["O", 0.8225, 0.452, 0.7132], ["Si", 0.3685, 0.3377, 0.0642], ["O", 0.8846, 0.1784, 0.9139], ["O", 0.9725, 0.9552, 0.4044], ["Si", 0.3511, 0.7631, 0.9514], ["O", 0.7726, 0.158, 0.1159], ["O", 0.4278, 0.9804, 0.7259], ["O", 0.8287, 0.0769, 0.3013], ["O", 0.4429, 0.152, 0.85], ["O", 0.917, 0.7652, 0.9927], ["O", 0.9968, 0.1844, 0.7308], ["Si", 0.6258, 0.183, 0.4112], ["O", 0.1196, 0.5254, 0.7464], ["O", 0.4537, 0.1221, 0.0596], ["O", 0.0982, 0.341, 0.8273], ["O", 0.6675, 0.7598, 0.5111], ["O", 0.8169, 0.4447, 0.4986], ["Si", 0.5293, 0.9696, 0.316], ["Si", 0.1064, 0.4643, 0.8567], ["Si", 0.4961, 0.4747, 0.7435], ["O", 0.0125, 0.2976, 0.0203], ["O", 0.8341, 0.974, 0.0199], ["O", 0.3882, 0.8292, 0.0605], ["O", 0.356, 0.4617, 0.0572], ["O", 0.6192, 0.5569, 0.4636], ["O", 0.8089, 0.8028, 0.3526], ["Si", 0.3275, 0.5229, 0.9507], ["O", 0.9044, 0.5978, 0.392], ["Si", 0.4129, 0.1072, 0.7303], ["Si", 0.7257, 0.531, 0.7636], ["O", 0.4884, 0.7716, 0.6378], ["O", 0.8767, 0.8736, 0.7231], ["O", 0.7454, 0.8156, 0.1159], ["O", 0.1369, 0.1882, 0.1771], ["O", 0.9663, 0.3343, 0.5943], ["Si", 0.3011, 0.0224, 0.3656], ["Nb", 0.0243, 0.2953, 0.1723], ["O", 0.6522, 0.8692, 0.7303], ["O", 0.1899, 0.9605, 0.3672], ["Si", 0.763, 0.897, 0.792], ["O", 0.7196, 0.6339, 0.2812], ["Nb", 0.8946, 0.6246, 0.9338], ["O", 0.5166, 0.9425, 0.9284], ["O", 0.7601, 0.9467, 0.5018], ["O", 0.9404, 0.1373, 0.5314], ["Si", 0.0364, 0.6044, 0.6939], ["O", 0.0966, 0.9142, 0.5621], ["O", 0.3594, 0.287, 0.1829], ["O", 0.1235, 0.1085, 0.9039], ["Si", 0.091, 0.9057, 0.4268], ["Nb", 0.503, 0.8586, 0.7603], ["O", 0.2765, 0.2604, 0.012], ["O", 0.2523, 0.8317, 0.909], ["Nb", 0.1572, 0.9561, 0.9271], ["O", 0.5449, 0.2691, 0.4785], ["O", 0.5307, 0.9623, 0.182], ["O", 0.3387, 0.2761, 0.5624], ["Si", 0.8956, 0.4416, 0.5974], ["Nb", 0.8475, 0.0532, 0.4482], ["O", 0.0679, 0.4109, 0.2268], ["Nb", 0.8086, 0.7023, 0.1884], ["Nb", 0.9466, 0.7333, 0.3922], ["Nb", 0.443, 0.9653, 0.0578], ["O", 0.3005, 0.0926, 0.479], ["O", 0.2072, 0.4885, 0.9281], ["O", 0.998, 0.5137, 0.9271], ["O", 0.4488, 0.7601, 0.8555], ["Nb", 0.7642, 0.5221, 0.3794], ["O", 0.3262, 0.6468, 0.9792], ["O", 0.6842, 0.2314, 0.3064], ["Si", 0.8145, 0.8512, 0.0094], ["O", 0.4828, 0.3061, 0.9954], ["O", 0.9767, 0.5389, 0.5989], ["O", 0.9492, 0.7174, 0.2236], ["O", 0.7564, 0.0183, 0.831], ["Nb", 0.0331, 0.2186, 0.879], ["O", 0.6351, 0.1615, 0.9464], ["O", 0.2893, 0.133, 0.6954], ["O", 0.3128, 0.0875, 0.2569], ["O", 0.7234, 0.148, 0.4856], ["O", 0.7676, 0.4274, 0.2756], ["O", 0.6161, 0.4731, 0.7914], ["O", 0.092, 0.7835, 0.3817], ["Si", 0.2622, 0.1777, 0.577], ["O", 0.0855, 0.9053, 0.7917], ["O", 0.4916, 0.5673, 0.6614], ["O", 0.9497, 0.6565, 0.7879], ["O", 0.6125, 0.8848, 0.3589], ["O", 0.7523, 0.8274, 0.897], ["O", 0.4912, 0.1593, 0.6412]]}, "run_times": ["r²SCAN and HSE06 on the channel's crystal in our DFT code (4 atoms): 11 s on 16 vCPUs (Intel Xeon).", "melt, quench and vibrations of the glass with PET-MAD, 6 runs (112 atoms): 2,250 to 2,415 s each on 4 vCPUs (AMD EPYC).", "r²SCAN relaxation of the glass in our DFT code, 6 runs (112 atoms): 151 to 645 s each on 16 vCPUs (AMD EPYC, Intel Xeon).", "levels of the glass in our DFT code, once with HSE06 and twice with dielectric-dependent PBE0, 6 runs (112 atoms): 336 to 1,456 s each on 16 vCPUs (AMD EPYC, Intel Xeon).", "melt and quench of the insulator on the channel with PET-MAD, 10 runs (289 atoms): 721 to 1,954 s each on 16 vCPUs (AMD EPYC, Intel Xeon).", "r²SCAN relaxation of the stack in our DFT code, 10 runs (379 atoms): 291 to 763 s each on 16 vCPUs (AMD EPYC, Intel Xeon)."]}